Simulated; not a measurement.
{"formula": "Ni6GeSb", "space_group": "Pmm2", "property": "Mössbauer parameters", "of": {"nucleus": "121Sb"}, "method": {"name": "r²SCAN", "program": "dft", "known_error": "In our tests its isomer shifts missed 16 measured ones by 0.5 mm/s on average, and its quadrupole couplings missed 83 measured ones of various elements, three of them Sb's, by 10% in the median."}, "notes": ["The parameters are for atoms at rest. Velocities are for the γ ray of 37.13 keV. The coupling is eQVzz, for the ground level's tabulated quadrupole moment Q of −543 mb (Stone, IAEA, INDC(NDS)-0833, 2021).", "The isomer shift is against InSb, from the density at the nucleus by a straight line that is fitted to the measured shifts of 16 sites. In our tests that line put InSb itself at +0.47 mm/s, and not at zero. How well it ranks similar crystals hasn't been tested.", "Spin–orbit coupling is left out, which can move the gradients at and beside Sb. In our tests it moved some heavy elements' by next to nothing, and Bi's in Bi₂Se₃ by over half."], "caution": "The crystal's structure or ground state is in some doubt; see the notes after the results.", "structure": {"cell": {"a": 4.151, "b": 5.188, "c": 4.381}, "sites": [["Ni", "1a", 0, 0, 0], ["Ni", "1d", 0.5, 0.5, 0.3651], ["Ni", "2g", 0, 0.2597, 0.5149], ["Ni", "2h", 0.5, 0.2587, 0.867], ["Ge", "1b", 0, 0.5, 0.0067], ["Sb", "1c", 0.5, 0, 0.3715]], "relaxed_in": "r²SCAN", "starting_structure": "a calculated one, made by putting other elements into a structure from the Materials Project or the Crystallography Open Database and relaxing it with the learned potential PET-OMat"}, "values": {"sites": {"Sb": {"isomer_shift_mm_per_s": 3.82, "quadrupole_coupling_mm_per_s": -0.52, "Vzz_1e21_V_per_m2": 1.18, "asymmetry": 0.65, "Vzz_axis": "along b (towards a neighbouring Ni)"}}}, "ground_state": {"method": "r²SCAN", "program": "dft", "energy_above_hull_meV_per_atom": 48, "magnetic_order": "none"}, "notes_on_the_results": {"notes": ["By Löwdin's projections, Sb's valence shell holds 1.54 s and 3.69 p electrons, of which the p orbital along the axis of Vzz holds 1.20 electrons, and the two across it 1.24 each on average. These counts move charge from anions to cations, so they compare only between sites with like neighbours, and to about 0.03 electron. In our tests an imbalance of under 0.2 electron followed the gradient poorly. In a few test crystals an s electron was worth about −19 mm/s of shift, and a p electron +1.", "The remaining notes are on the crystal's structure and ground state.", "Another structure of this formula, one from Alexandria in space group P4/mmm, lies 24 meV per atom below the crystal."]}, "run_times": {"this_property": ["r²SCAN single point with electric field gradients, 2 runs (8 atoms): 21 s (1,980 k-points) and 61 s (4,004 k-points) on 16 vCPUs (AMD EPYC).", "r²SCAN single point (8 atoms, 896 k-points): 1.9 min on 4 vCPUs (Intel Xeon).", "Together these used 29 vCPU-minutes."]}}